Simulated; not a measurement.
{"formula": "V12CuGe3", "space_group": "Pmmm", "property": "electric field gradients and quadrupole couplings", "method": {"name": "r²SCAN", "program": "dft", "known_error": "In our tests on 74 crystals, none a known magnet or with a U, 83 quadrupole couplings lay typically 10% from the measured ones, but small ones can be far off, and in four salts with nearly degenerate d orbitals Fe's Mössbauer splittings were mostly 1.6 to 3 times too large."}, "notes": ["The gradients are for atoms at rest. Vzz is the tensor's principal value of largest size. A coupling is the size of eQVzz/h, for the isotope's tabulated quadrupole moment Q (Stone, IAEA, INDC(NDS)-0833, 2021). A site's number counts its element's sites in the structure's order.", "The gradients are those of the magnetic state, whose order, uneven filling of the orbitals or slight distortion can give a site a gradient or an asymmetry that the structure's symmetry forbids. Where it makes a site's atoms differ, the largest is given. An NQR line leaves out the hyperfine field of that order, which would split it.", "The remaining notes are on the crystal's structure and ground state.", "r²SCAN can give a metal moments that are too large, or that the real one lacks, and can choose the wrong order."], "caution": "Some of these results are doubtful; see the notes after them.", "structure": {"cell": {"a": 4.746, "b": 4.73, "c": 9.485}, "sites": [["V", "2m", 0, 0.2525, 0], ["V", "2n", 0, 0.2508, 0.5], ["V", "2s", 0.5, 0, 0.1214], ["V", "2s", 0.5, 0, 0.3699], ["V", "4x", 0.2516, 0.5, 0.2513], ["Cu", "1f", 0.5, 0.5, 0], ["Ge", "1h", 0.5, 0.5, 0.5], ["Ge", "2q", 0, 0, 0.2523]], "relaxed_in": "r²SCAN", "starting_structure": "a calculated one from the Alexandria database"}, "values": {"sites": {"V1": {"Vzz_1e21_V_per_m2": -1.99, "asymmetry": 0.58, "isotope": "51V", "quadrupole_coupling_size_MHz": 2.5, "highest_NQR_line_MHz": 0.516}, "V2": {"Vzz_1e21_V_per_m2": 1.01, "asymmetry": 0.37, "isotope": "51V", "quadrupole_coupling_size_MHz": 1.27, "highest_NQR_line_MHz": 0.268}, "V3": {"Vzz_1e21_V_per_m2": 2.61, "asymmetry": 0.79, "isotope": "51V", "quadrupole_coupling_size_MHz": 3.29, "highest_NQR_line_MHz": 0.657}, "V4": {"Vzz_1e21_V_per_m2": -0.59, "asymmetry": 0.31, "isotope": "51V", "quadrupole_coupling_size_MHz": 0.742, "highest_NQR_line_MHz": 0.157}, "V5": {"Vzz_1e21_V_per_m2": -0.81, "asymmetry": 0.84, "isotope": "51V", "quadrupole_coupling_size_MHz": 1.02, "highest_NQR_line_MHz": 0.203}, "Cu": {"Vzz_1e21_V_per_m2": 1.61, "asymmetry": 0.74, "Vzz_axis": "at 26° to its shortest bond (to V)", "isotope": "63Cu", "quadrupole_coupling_size_MHz": 8.57, "highest_NQR_line_MHz": 4.66}, "Ge1": {"Vzz_1e21_V_per_m2": 0.99, "asymmetry": 0.33, "isotope": "73Ge", "quadrupole_coupling_size_MHz": 4.71, "highest_NQR_line_MHz": 0.779}, "Ge2": {"Vzz_1e21_V_per_m2": -0.43, "asymmetry": 0.42, "isotope": "73Ge", "quadrupole_coupling_size_MHz": 2.04, "highest_NQR_line_MHz": 0.335}}}, "ground_state": {"method": "r²SCAN", "program": "dft", "energy_above_hull_meV_per_atom": 24, "magnetic_order": "antiferromagnetic"}, "notes_on_the_results": {"notes": ["By Löwdin's projections, Cu's d orbitals hold 9.58 electrons, and dxy + dx²−y² − (dxz + dyz)/2 − dz² is +0.02, with z along the axis of Vzz. These counts move charge from anions to cations, so they compare only between sites with like neighbours, and to about 0.03 electron. A positive imbalance makes Vzz more positive, but uneven p orbitals, which aren't counted, often outweigh it.", "At V1, V2, V3, V4, V5, Ge1 and Ge2, a coarser mesh of k-points may change the gradient by up to a quarter, or by 0.04 × 10²¹ V/m² where it is small.", "Where the asymmetry is near 1, Vzz's sign and axis say little.", "The remaining notes are on the crystal's structure and ground state.", "In its magnetic order, a distortion shifts atoms by up to 0.05 Å, which is averaged out in the structure that is given."]}, "run_times": {"this_property": ["r²SCAN single point with electric field gradients, 2 runs (16 atoms, spin-polarised): 5.3 min (448 k-points) and 10 min (900 k-points) on 16 vCPUs (AMD EPYC).", "r²SCAN single point (16 atoms, 448 k-points, spin-polarised): 5.6 min on 16 vCPUs (AMD EPYC).", "Together these used 5.7 vCPU-hours."]}}